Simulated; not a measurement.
{"formula": "Ti9ZnBi2", "space_group": "P4/mmm", "property": "a calculation that gave no result", "of": {"calculation": "magnetocrystalline anisotropy", "settings": {"functional": "r2SCAN", "self-consistent": false}}, "method": {"name": "magnetocrystalline anisotropy, for the crystal as relaxed in r²SCAN", "program": "dft"}, "notes": ["The remaining notes are on the crystal's structure and ground state.", "r²SCAN can give a metal moments that are too large, or that the real one lacks, and can choose the wrong order."], "caution": "The crystal's structure or ground state is in some doubt; see the notes after the results.", "structure": {"cell": {"a": 4.096, "c": 12.886}, "sites": [["Ti", "1a", 0, 0, 0], ["Ti", "2e", 0, 0.5, 0.5], ["Ti", "2g", 0, 0, 0.326], ["Ti", "4i", 0, 0.5, 0.1522], ["Zn", "1c", 0.5, 0.5, 0], ["Bi", "2h", 0.5, 0.5, 0.3274]], "relaxed_in": "r²SCAN", "starting_structure": "a calculated one from the Alexandria database"}, "ground_state": {"method": "r²SCAN", "program": "dft", "energy_above_hull_meV_per_atom": 57, "magnetic_order": "antiferromagnetic"}, "notes_on_the_results": {"notes": ["The anisotropy is not settled, since the spins' response to spin–orbit coupling could not be solved.", "The remaining notes are on the crystal's structure and ground state.", "In its magnetic order, a distortion strains the crystal by up to 1.0% and shifts atoms by up to 0.05 Å, which is averaged out in the structure that is given."]}, "run_times": {"this_calculation": ["r²SCAN single point with force-theorem magnetic anisotropy, stopped by an error (24 atoms, 135 k-points, spin-polarised): 5.5 min on 16 vCPUs (AMD EPYC)."]}}